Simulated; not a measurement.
{"formula": "Rb2CuPS4", "space_group": "Fddd", "property": "refractive index and optical absorption", "method": {"name": "r²SCAN+rVV10 by independent particles, moved to HSE06's gap, without excitons, local fields, phonons or spin–orbit coupling", "program": "dft", "known_error": "In our tests on 54 crystals with direct gaps over 1.2 eV, it missed the refractive index measured below the gap by 3% on average, while Abbe numbers were about a quarter too high, and absorption near the edge was often only half the measured."}, "notes": ["Local fields, which are strong in a molecule or a molecular ion, would lower the index most along its bonds, and can halve the birefringence.", "The onsets share the error of HSE06's gap. In our tests on 80 compounds of Cu or Ag, HSE06 missed the measured gap by 0.35 eV on average, and was usually too narrow.", "Coordinates of k are in the reciprocal axes of the conventional cell.", "The remaining notes are on the crystal's structure and ground state.", "r²SCAN+rVV10 puts Cu's and Ag's filled d levels too high, so such a compound's gap is typically 0.6 to 1.1 eV too narrow, and can close."], "structure": {"origin_choice": 2, "cell": {"a": 5.747, "b": 12.62, "c": 23.183}, "sites": [["Rb", "16g", 0.125, 0.125, 0.302], ["Cu", "8a", 0.125, 0.125, 0.125], ["P", "8b", 0.125, 0.125, 0.625], ["S", "32h", 0.0877, 0.2819, 0.8249]], "relaxed_in": "r²SCAN+rVV10", "starting_structure": "a calculated one from the Alexandria database"}, "values": {"refractive_index_at_long_wavelengths": 2.01, "electronic_permittivity": 4.04, "refractive_index_at_589_nm": 2.08, "refractive_index_at_589_nm_by_polarisation": {"along a": 2.19, "along b": 2.04, "along c": 2.01}, "birefringence_at_long_wavelengths": 0.153, "birefringence_at_589_nm": 0.175, "abbe_number": 17, "onset_of_direct_absorption_at_1_per_μm_eV": 3.02, "onset_above_band_gap_eV": 0.2, "onset_of_direct_absorption_at_10_per_μm_eV": 4.2, "direct_absorption_at_589_nm_per_μm": 0, "efficiency_of_an_ideal_solar_cell_0.5_μm_thick_by_direct_absorption_percent": 4.3}, "ground_state": {"method": "r²SCAN+rVV10", "program": "dft", "energy_above_hull_meV_per_atom": 68, "magnetic_order": "none"}, "notes_on_the_results": {"notes": ["Every transition is moved up by 1.03 eV, which makes the least direct gap 2.87 eV, as in HSE06. The band gap in HSE06 is 2.82 eV, and without phonons nothing is absorbed between the two.", "The transition across r²SCAN+rVV10's least direct gap, at a point near k = (0.53, 0, 0), is weak: its Kane energy 2|p|²/m is 0.01 eV, as a mean over polarisations (0.00 along a, 0.00 along b and 0.03 along c). No transition at that point up to 3.0 eV higher has a mean Kane energy of 1 eV.", "Some polarisation reaches 1 per μm at 3.00 eV, and at 3.21 eV all of them do, a spread of 0.21 eV. By axis, it is first reached at 3.21 eV along a, 3.01 eV along b and 3.13 eV along c.", "Up to 10 eV, the mean ε₂, smoothed by 0.1 eV, has 5 peaks, of which the lowest in energy and the most prominent are 0.47 at 3.4 eV, 1.7 at 4.5 eV, 5.7 at 7.6 eV and 7.6 at 9.1 eV.", "Sunlight (AM1.5G) offers 2.9 mA/cm² above the band gap of 2.82 eV, of which a film 500 nm thick on a mirror, with no reflection at its front, absorbs 1.8 by direct transitions. With only the radiative loss of a perfect absorber with that gap, a film's efficiency would be 4.3%."]}, "run_times": {"this_property": ["HSE06 single point with band energies (16 atoms, 30 k-points, bands at 5 k-points): 32 s on 16 vCPUs (Intel Xeon).", "r²SCAN+rVV10 single point with independent-particle optics (16 atoms, 48 k-points, 24-point k-mesh for the optics, 142 bands, k·p interpolation between the k-points): 1.7 min on 4 vCPUs (Intel Xeon).", "r²SCAN+rVV10 single point with independent-particle optics (16 atoms, 48 k-points, 1 k-point for the optics, 29 empty bands): 62 s on 4 vCPUs (Intel Xeon).", "Together these used 20 vCPU-minutes."]}}